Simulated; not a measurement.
{"formula": "BaHfSb2", "space_group": "R-3m", "property": "Mössbauer parameters", "of": {"nucleus": "121Sb"}, "method": {"name": "r²SCAN+rVV10", "program": "dft", "known_error": "In our tests its isomer shifts missed 16 measured ones by 0.5 mm/s on average, and its quadrupole couplings missed 83 measured ones of various elements, three of them Sb's, by 10% in the median."}, "notes": ["The parameters are for atoms at rest. Velocities are for the γ ray of 37.13 keV. The coupling is eQVzz, for the ground level's tabulated quadrupole moment Q of −543 mb (Stone, IAEA, INDC(NDS)-0833, 2021).", "The isomer shift is against InSb, from the density at the nucleus by a straight line that is fitted to the measured shifts of 16 sites. In our tests that line put InSb itself at +0.47 mm/s, and not at zero. How well it ranks similar crystals hasn't been tested.", "Spin–orbit coupling is left out, which can move the gradients at and beside Hf and Sb. In our tests it moved some heavy elements' by next to nothing, and Bi's in Bi₂Se₃ by over half."], "values": {"sites": {"Sb": {"isomer_shift_mm_per_s": 1.11, "quadrupole_coupling_mm_per_s": 1.19, "Vzz_1e21_V_per_m2": -2.72, "asymmetry": 0, "Vzz_axis": "along c"}}}, "structure": {"cell": {"a": 4.338, "c": 23.423}, "sites": [["Ba", "3a", 0, 0, 0], ["Hf", "3b", 0, 0, 0.5], ["Sb", "6c", 0, 0, 0.2333]], "relaxed_in": "r²SCAN+rVV10", "starting_structure": "a calculated one from the Alexandria database"}, "ground_state": {"method": "r²SCAN+rVV10", "program": "dft", "energy_above_hull_meV_per_atom": 8, "magnetic_order": "none"}, "notes_on_the_results": {"notes": ["By Löwdin's projections, Sb's valence shell holds 1.54 s and 3.85 p electrons, of which the p orbital along the axis of Vzz holds 1.28 electrons, and the two across it 1.28 each on average. These counts move charge from anions to cations, so they compare only between sites with like neighbours, and to about 0.03 electron. In our tests an imbalance of under 0.2 electron followed the gradient poorly. In a few test crystals an s electron was worth about −19 mm/s of shift, and a p electron +1."]}, "run_times": {"this_property": ["r²SCAN+rVV10 single point with electric field gradients, 2 runs (4 atoms): 8 s (3,200 k-points) and 22 s (8,788 k-points) on 16 vCPUs (AMD EPYC).", "r²SCAN+rVV10 single point (4 atoms, 2,025 k-points): 26 s on 4 vCPUs (AMD EPYC).", "Together these used 9.7 vCPU-minutes."]}}